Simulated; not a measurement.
{"step": "CH2CH* → C2H2* + H*", "face": "RuAl(110)", "about": "Part of a network of reactions for the thermal atomic layer deposition of RuAl on itself. The slab was cut from the crystal at rev-vdW-DF2's lattice (a = 2.993 Å), and is 6.3 Å thick, with its lowest 50% of atoms held and Al and Ru outermost. In rev-vdW-DF2 its surface energy is 42% above that of the lowest face that was tried, (100), at chemical potentials midway between those of the film's equilibria with its two neighbouring solids. In rev-vdW-DF2's tests of this slab with Cl, CO and an adatom, a finer k-mesh than the energies' moved an energy of adsorption by up to 0.007 eV (0.4%), a wider cell (where the site was the same) by 0.01 eV (0.6%), and more held layers by 0.05 eV (2.7%), where the percentages are of those energies' mean size. The clean slab has no moment in rev-vdW-DF2, but r²SCAN+rVV10 has a magnetic state that is 1 meV an atom lower, which isn't used.", "method": "Plane-wave PAW DFT in our DFT code. rev-vdW-DF2 made the structures and vibrations, from starts that learned potentials proposed, and r²SCAN+rVV10, optB88-vdW and RPBE are single points on those structures. optB88-vdW is close kin to rev-vdW-DF2, so their agreement shows little, and RPBE has no dispersion, so it binds large fragments too weakly. A star marks what is adsorbed. Each fragment is alone in its cell on a clean face, where a film that grows is crowded and rough. Energies are electronic, with no zero-point energy unless they say so. The slab is Al32Ru32, with its lowest 32 atoms held, in a cell of 1.01 nm² by 22.5 Å, with a dipole correction. Its k-mesh is 2×2 shifted for structures and 3×3 for energies, which are extrapolated from a Gaussian smearing of 0.2 eV. Each energy had a search for lower electronic states. rev-vdW-DF2's also tested for a magnet, and the other methods have spin only where it found one. Wavenumbers are with the slab held still, so by the reduced mass the stretch of a bond to one of its atoms is too low, by up to about half where that atom is much the lighter. Reactants and products are each at their lowest found, and apart, from runs that aren't among those timed here. Atoms count as bonded within 1.22 times the sum of their covalent radii plus 0.1 Å, and hollows of different stacking aren't told apart.", "search": "The learned potential PET-MAD began 18 scans and 40 guesses with the bonds half made, and refined the lowest, which it also tried at 24 other places. Another learned potential climbed from 32 copies of the lowest tops. DFT tried 3 of the lowest paths, and a lower one may exist. Moves between sites and conformers are taken to be faster than the step. One calculator jumped between all these structures, which is the likely cause of any warning on its trajectory's energy.", "known_errors": ["Against 15 barriers of small molecules on Ru, Rh, Ir and NiAl, derived from measurements (three are those of functionals that match molecular beams, one of them RPBE), the mean absolute error was 0.41 eV (46% of the mean size) in rev-vdW-DF2, 0.50 (55%) in r²SCAN+rVV10, 0.35 (39%) in optB88-vdW and 0.16 (18%) in RPBE. On average rev-vdW-DF2 put the 7 from the gas 0.56 eV (77%) too low, the 5 splittings on the surface 0.29 eV (31%) too low and the 3 recombinations 0.28 eV (22%) too high. In rev-vdW-DF2, 29 differences between them of over 0.2 eV (0.87 on average) were 58% off, and 86% had the right sign. So rev-vdW-DF2 missed our pass mark (0.2 eV and 25%, with differences under 50% off and 85% right in sign). RPBE met it. Trends between faces are barely tested. No measured case had a halogen, a precursor or a large ligand, or was on Mo or a silicide.", "A random 162 steps were searched again on PET-MAD alone, about three times as hard and from another seed. In rev-vdW-DF2 its top was over 0.1 eV lower (about 14% of a typical barrier) in 24, and that much higher in 11. Only 10 of the lower ones were converged saddles that lead to the products, and those were at most 0.5 eV lower.", "As a test of the program alone, VASP made r²SCAN+rVV10 single points on the same structures for 1099 steps of smaller fragments without spin. Its barriers differed from our DFT code's by a mean 0.004 eV (0.6% of their mean size), and by at most 0.03."], "outcome": "The top is a saddle that was converged on DFT's forces, with a negative curvature along its mode. DFT relaxations from its two sides gave the structures before and after it. Those could stop at 0.05 eV/Å, so either may be a shelf and no true minimum. The saddle's mode hardly changes the reacting C–H distance, so it's mainly another motion, such as a turn, a slide or an approach to the slab.", "top_above_the_reactants_eV": {"rev-vdW-DF2": 0.42, "r²SCAN+rVV10": 0.32, "optB88-vdW": 0.47, "RPBE": 0.51, "range": "0.19 eV, 44% of their mean size (0.15 eV without RPBE)"}, "reaction_energy_eV": {"rev-vdW-DF2": -0.78, "r²SCAN+rVV10": -0.97, "optB88-vdW": -0.71, "RPBE": -0.62, "range": "0.35 eV, 45% of their mean size (0.26 eV without RPBE)", "signs": "agree"}, "rates": {"about": "By transition-state theory, at kT/h over the highest in free energy of the top and the two sides, with no tunnelling, diffusion or count of equivalent paths. Where two fragments meet, a constant is per site, and is to be multiplied by both coverages. The adsorbate's atoms vibrate harmonically on a rigid slab, with imaginary modes and those under 50 cm⁻¹ raised to that, which understates the entropy of what is loosely bound.", "°C": [200, 300, 400], "forward": {"rev-vdW-DF2_zero_point_change_to_the_top_eV": -0.06, "rev-vdW-DF2_prefactor_over_the_top_at_300_°C_per_s": "3.4e+12", "log10_rate_constant_per_s": {"rev-vdW-DF2": [8.7, 9.4, 9.9], "r²SCAN+rVV10": [9.8, 10.3, 10.6], "optB88-vdW": [8.2, 9.0, 9.6], "RPBE": [7.8, 8.6, 9.2], "range": [2.0, 1.7, 1.4], "range_without_RPBE": [1.6, 1.3, 1.0]}}, "backward": {"rev-vdW-DF2_zero_point_change_to_the_top_eV": 0.06, "rev-vdW-DF2_prefactor_over_the_top_at_300_°C_per_s": "8.2e+12", "log10_rate_constant_per_s": {"rev-vdW-DF2": [-0.5, 1.9, 3.5], "r²SCAN+rVV10": [-1.4, 1.1, 2.9], "optB88-vdW": [-0.2, 2.1, 3.7], "RPBE": [0.2, 2.5, 4.0], "range": [1.6, 1.4, 1.1], "range_without_RPBE": [1.2, 1.0, 0.8]}}}, "in_rev-vdW-DF2": {"apart": {"CH2CH*": "C to 1 Al and 2 Ru; C to 1 Ru", "C2H2*": "C to 1 Al and 2 Ru (×2)", "H*": "H to 2 Ru"}, "along_the_path": {"before": {"eV_against_the_top_on_the_structures_mesh": -0.39, "parting_C3–H4_Å": 1.1, "bonded": "C to 1 Al and 2 Ru; C to 1 Ru"}, "top": {"eV_against_the_top_on_the_structures_mesh": 0.0, "parting_C3–H4_Å": 1.16, "bonded": "C to 1 Al and 2 Ru (×2)"}, "after": {"eV_against_the_top_on_the_structures_mesh": -1.15, "parting_C3–H4_Å": 3.03, "bonded": "C to 1 Al and 2 Ru (×2); H to 2 Ru"}}, "at_the_top": {"bonds_to_the_slab_Å": {"C1–Ru(s)": [2.11, 2.14], "C1–Al(s)": [2.11], "C3–Ru(s)": [2.2, 2.42], "C3–Al(s)": [2.38]}, "own_bonds_Å": {"C1–H2": 1.1, "C1–C3": 1.44, "C3–H4": 1.16, "C3–H5": 1.1}, "bader_charge_e": -0.98, "bader_charges_e": {"C1": -0.69, "H2": 0.07, "C3": -0.4, "H4": -0.03, "H5": 0.07}, "work_function_eV": {"clean": 4.91, "with_it": 4.53}, "d_band_centre_of_the_bonded_atoms_when_clean_eV": -0.83, "largest_move_of_a_slab_atom_Å": 0.16, "wavenumbers_cm-1": "212i 199 337 376 480 548 730 869 933 1075 1132 1377 2309 2962 2973", "structure_Å": "C1 0.00 0.00 1.44; H2 0.56 -0.48 2.25; C3 -1.20 0.74 1.74; H4 -1.07 1.89 1.66; H5 -1.72 0.58 2.70; Al(s) 1.19 -0.84 -0.08; Ru(s) 0.33 1.63 0.08; Ru(s) -1.48 -0.73 0.13; Al(s) -2.45 1.67 -0.06"}}, "run_times": ["a search for a fragment's poses with the learned potential PET-MAD (69 atoms): 161 s on 16 vCPUs (Intel Xeon).", "a search for a step's saddles with the learned potential PET-MAD (69 atoms): 760 s on 16 vCPUs (AMD EPYC).", "rev-vdW-DF2 search for a saddle and its ends in our DFT code, with the learned potential PET-MAD choosing the steps, 2 runs (69 atoms): 292 to 419 s each on 16 vCPUs (AMD EPYC, Intel Xeon).", "rev-vdW-DF2 relaxation of a slab in our DFT code (64 atoms): 22 s on 16 vCPUs (AMD EPYC).", "rev-vdW-DF2 single point on a slab in our DFT code, with a search for lower electronic states, 3 runs (64 to 69 atoms): 40 to 583 s each on 16 vCPUs (Intel Xeon).", "r²SCAN+rVV10 single point on a slab in our DFT code, with a search for lower electronic states, 2 runs (64 to 69 atoms): 60 to 82 s each on 16 vCPUs (AMD EPYC).", "optB88-vdW single point on a slab in our DFT code, with a search for lower electronic states, 2 runs (64 to 69 atoms): 61 to 72 s each on 16 vCPUs (Intel Xeon).", "RPBE single point on a slab in our DFT code, with a search for lower electronic states, 2 runs (64 to 69 atoms): 22 to 33 s each on 16 vCPUs (Intel Xeon).", "searches for saddles and their ends with a learned potential, and not DFT (69 atoms): 46 s on one shared H100.", "rev-vdW-DF2 force constants of an adsorbate by finite differences in our DFT code (69 atoms): 267 s on 16 vCPUs (AMD EPYC)."]}